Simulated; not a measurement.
{"formula": "BaAgO2", "space_group": "Cmcm", "property": "plasma frequency and Fermi velocity", "method": {"name": "r²SCAN", "program": "The DFT code and BoltzTraP2 26.3.1", "known_error": "In our tests on 28 metals, its plasma frequencies missed the measured ones by 13% in the median and were mostly too high, most of all in the magnets Fe and FeSn, at 1.7 and 2.6 times the measured."}, "notes": ["BoltzTraP2 interpolated the bands from 654 irreducible k-points. The sums over the Fermi surface are at 300 K, without spin–orbit coupling. The plasma frequency is Drude's, unscreened. All electrons are taken to have one mean free path λ, which isn't calculated. Correlations that make electrons heavier are left out."], "caution": "Some of these results are doubtful; see the notes after them.", "structure": {"cell": {"a": 3.839, "b": 17.424, "c": 4.328}, "sites": [["Ag", "4c", 0, 0.0628, 0.25], ["Ba", "4c", 0, 0.3317, 0.25], ["O", "4c", 0, 0.1824, 0.25], ["O", "4c", 0, 0.9417, 0.25]], "relaxed_in": "r²SCAN", "starting_structure": "a calculated one from the Materials Project"}, "values": {"plasma_frequency_eV": 3.19, "rms_fermi_velocity_1e5_m_per_s": 6.7, "resistivity_times_mean_free_path_1e-16_ohm_m2": 32.3, "lowest_plasma_frequency_eV": 0.23, "highest_plasma_frequency_eV": 5.52, "resistivity_times_mean_free_path_along_best_axis_1e-16_ohm_m2": 10.8, "resistivity_times_mean_free_path_along_worst_axis_1e-16_ohm_m2": null}, "ground_state": {"method": "r²SCAN", "program": "dft", "energy_above_hull_meV_per_atom": 52, "magnetic_order": "none"}, "notes_on_the_results": {"notes": ["The plasma frequency is 5.52 eV along c, 0.24 along b and 0.23 along a, with a root mean square of 3.19. On their own k-mesh, these sums have 0.16 states per eV and atom at the Fermi level.", "The resistivity times λ is 10.8 × 10⁻¹⁶ Ω m² along c, 5300 along b and 6300 along a, with a harmonic mean of 32.3. A product of over 999 isn't given as a value, since it is only rough, and the k-mesh's noise can make it far too low.", "Its free electrons move almost only along one direction. Such a metal often opens a gap by a Peierls distortion, which needs a larger cell or less symmetry than the relaxation allows.", "The remaining notes are on the crystal's structure and ground state.", "The crystal lies 52 meV per atom above another structure of this formula, one built by analogy with a form of CaAgO₂, in space group P4/mmm.", "By the formula's charges, there are holes on its Ag or its anions, which r²SCAN may spread too far. So the real crystal may have moments or a gap, as most other salts with such holes do in our calculations."]}, "run_times": {"this_property": ["r²SCAN single point with band energies (8 atoms, 320 k-points, bands at 108 k-points): 28 s on 4 vCPUs (Intel Xeon).", "r²SCAN single point with band energies, 4 runs (8 atoms, 320 k-points): from 5 s (bands at 320 k-points) to 11 s (bands at 654 k-points) on 16 vCPUs, summing to 31 s.", "BoltzTraP2, band interpolation and Boltzmann transport, 3 runs (8 atoms, 2 bands): from 2 s (108 irreducible k-points) to 3 s (654 irreducible k-points) on 4 vCPUs (Intel Xeon), summing to 7 s.", "Together these used 11 vCPU-minutes."]}}